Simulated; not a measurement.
{"formula": "Sr2PdAs2", "space_group": "C2/m", "property": "orbital make-up of the electronic states", "method": {"name": "r²SCAN+rVV10, with Löwdin's projections of the states", "program": "our DFT code", "known_error": "In our tests on 61 crystals, our DFT code and VASP agreed within 0.05 eV on a centre and 1 point on a share nine times in ten, but another choice of orbitals often changes a share by 10 to 60% of itself, and typically moves a centre by 0.1 eV, or by 0.3 for an early metal's d and 0.7 for a metal's p."}, "notes": ["Our DFT code projects the states on free atoms' orbitals, made orthogonal by Löwdin's method, and our own script averages over energy, so counts and shares are approximate.", "A shell's centre is the mean energy of the middle 80% of its filled states, over all its element's atoms, and its marks are the means around their 10% and 90% points. Its count includes its share of the bonds, so a formally empty shell has one too.", "Energies are from the Fermi level, and states are counted down to −12 eV, or −17 for As 4s and As 4p. A shell may have gaps between its marks, so its centre is a mean and needn't be a level. Weight in a distant band can pull a mark far out, and the centre too.", "Densities of states are of both spins, and are converged to about 5%, except beside narrow peaks and in dips. Those at the Fermi level are averaged over about 0.1 eV, so beside a steep edge they take in its tail.", "The rest of the states lies in shells that aren't named, such as most elements' outer s, or in no orbital, as between the atoms. Most metals' empty p shells aren't projected on, so their neighbours' counts and shares take in part of that weight.", "The empty d shell of Sr is projected on for the shares, and not for the counts.", "The d shell of Sr is wide enough to take in part of the neighbours' states, so its weight at the Fermi level can be too high."], "structure": {"cell": {"a": 11.542, "b": 4.215, "c": 11.222, "beta": 111.1}, "sites": [["Sr", "4i", 0.0846, 0, 0.4013], ["Sr", "4i", 0.3037, 0, 0.8575], ["Pd", "4i", 0.4247, 0, 0.1825], ["As", "4i", 0.0419, 0, 0.9125], ["As", "4i", 0.3409, 0, 0.3582]], "relaxed_in": "r²SCAN+rVV10", "starting_structure": "a calculated one from the Alexandria database"}, "values": {"filled_shells": {"Pd 4d": {"electrons_per_atom": 9.4, "centre_eV": -2.99, "lower_mark_eV": -4.3, "upper_mark_eV": -1.3}, "As 4s": {"electrons_per_atom": 1.7, "centre_eV": -10.35, "lower_mark_eV": -12.3, "upper_mark_eV": -7.2}, "As 4p": {"electrons_per_atom": 4.3, "centre_eV": -2.21, "lower_mark_eV": -4.6, "upper_mark_eV": -0.4}}, "states_at_the_fermi_level_per_eV_per_atom": 0.43, "mean_states_per_eV_per_atom_in_ranges_from_the_fermi_level": {"−1.5 to 0 eV": 0.73, "−0.3 to 0 eV": 0.52, "0 to 0.3 eV": 0.31, "0 to 1.5 eV": 0.18}, "shares_at_the_fermi_level_percent": {"As 4p": 53, "Sr 4d": 21, "Pd 4d": 21, "As 4s": 1, "the rest": 4}, "states_at_the_fermi_level_per_eV_per_atom_of_its_element": {"Sr 4d": 0.23, "Pd 4d": 0.45, "As 4s": 0.011, "As 4p": 0.57}}, "ground_state": {"method": "r²SCAN+rVV10", "program": "our DFT code", "energy_above_hull_meV_per_atom": 45, "magnetic_order": "none"}, "notes_on_the_results": {"notes": ["Within 1.5 eV of the Fermi level the density of states, per eV and atom and averaged over about 0.1 eV, is highest (1.21) at −1.45 eV. It stays above half of that from −1.78 to −1.12 eV, which reaches beyond those 1.5 eV. Within 1.5 eV of the Fermi level it is lowest (0.057) at +0.80 eV."]}, "run_times": {"this_property": ["Our DFT code, r²SCAN+rVV10 single point with density of states, 2 runs (10 atoms, 9×9×9 k-mesh, 17×17×17 k-mesh for the density of states): 2.6 to 2.9 min each on 16 vCPUs (AMD EPYC).", "Of these, the runs added for the analysis of the shells (methods run: r²SCAN+rVV10) used 42 vCPU-minutes.", "Of these, the runs added for the analysis of the Fermi level (methods run: r²SCAN+rVV10) used 46 vCPU-minutes.", "A calculation may also rest on runs that weren't added for it."]}}